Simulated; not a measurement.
{"formula": "CsKCl6", "space_group": "P2/m", "property": "relaxed structure and formation energy", "method": {"name": "r²SCAN+rVV10", "program": "dft"}, "notes": ["The hull is built from a list of measured and predicted phases of these elements, in the same method. Most of those were relaxed by a learned potential and then loosely by DFT, which in a few left the potential's cell as it was.", "A label such as Cl1 counts that element's sites, in the structure's order.", "The formation energy is relative to bcc Cs, bcc K and Cl₂ molecules.", "DFT overbinds the Cl₃⁻ ion. In our test of the free ion, Cl⁻ and Cl₂ bind by 1.07 eV in CCSD(T), but by 1.50 in r²SCAN and 1.29 in HSE06. So a crystal that holds it can seem more stable than it is, by about that difference for each ion. In our tests on three salts of Br₃⁻ and I₃⁻, which are measured from the solid halogens, r²SCAN and HSE06 differed by under 0.1 eV, against 0.6 to 0.7 for those of F₃⁻.", "The gap of a halide in r²SCAN+rVV10 is typically 25 to 35% too narrow, by our tests."], "values": {"formation_energy_eV_per_atom": -1.282, "energy_above_hull_meV_per_atom": 25, "cohesive_energy_eV_per_atom": 2.48, "band_gap_eV": 2.58, "gap_is_direct": false, "least_direct_gap_eV": 2.72, "density_g_per_cm3": 2.81, "volume_Å3_per_atom": 28.4, "magnetic_order": "none", "dimensions_of_bonding": 3, "is_polar": false, "nearest_neighbours_Å": {"Cl–Cl": 2.29, "K–Cl": 3.31, "Cs–Cl": 3.32}, "neighbours": {"Cs": "14 Cl at 3.32 to 3.92 Å", "K": "8 Cl (2 at 3.31, 2 at 3.32 and 4 at 3.40 Å) [distorted KCl₈ hexagonal bipyramid; 6 more Cl at 3.89 to 3.92 Å]", "Cl1": "2 Cl at 2.29 Å (180° apart)", "Cl2": "2 Cl at 2.31 Å (180° apart) and 4 Cs at 3.89 Å", "Cl3": "1 Cl at 2.29 Å, 2 Cs at 3.32 and 3.55 Å and 2 K at 3.40 Å", "Cl4": "1 Cl at 2.31 Å, 2 K at 3.31 and 3.32 Å and 2 Cs at 3.51 Å"}, "lowest_mixture_of_other_formulas": [{"formula": "CsCl3", "space_group": "Pnma", "share_of_atoms": 0.5, "formation_energy_eV_per_atom": -1.332, "structure_is_by_analogy": true}, {"formula": "KCl3", "space_group": "Pnma", "share_of_atoms": 0.5, "formation_energy_eV_per_atom": -1.281, "structure_is_from": "our own calculations"}], "energy_above_that_mixture_meV_per_atom": 25}, "structure": {"cell": {"a": 5.051, "b": 5.907, "c": 7.843, "beta": 103.8}, "sites": [["Cs", "1a", 0, 0, 0], ["K", "1h", 0.5, 0.5, 0.5], ["Cl", "1c", 0, 0, 0.5], ["Cl", "1e", 0.5, 0.5, 0], ["Cl", "2m", 0.4175, 0, 0.6949], ["Cl", "2n", 0.1028, 0.5, 0.7816]], "relaxed_in": "r²SCAN+rVV10", "before_relaxation": {"source": "a calculated one from the Open Quantum Materials Database", "space_group": "P-1", "cell": {"a": 5.64, "b": 7.54, "c": 7.705, "alpha": 96.8, "beta": 103.78, "gamma": 110.27}, "sites": [["Cs", "1a", 0, 0, 0], ["K", "1g", 0, 0.5, 0.5], ["Cl", "1b", 0, 0, 0.5], ["Cl", "1c", 0, 0.5, 0], ["Cl", "2i", 0.327, 0.7041, 0.9009], ["Cl", "2i", 0.3396, 0.2553, 0.4591]]}}, "notes_on_the_results": {"notes": ["DFT reaches this structure both by itself and after a learned potential has taken the relaxation's first steps. No distortion of lower symmetry was looked for, except any that an order of spins or orbitals brings, so the crystal may be unstable against one.", "The crystal's relaxation began in space group P-1 with 8 atoms in the primitive cell, and ended within 0.03 Å of the higher symmetry of space group P2/m.", "Another structure of this formula, one from OQMD in space group P-1, is level with the crystal, and has nearly the same volume.", "No moments survive from a start with parallel spins.", "The band gap is indirect, from the zone-boundary point k = (0.5, 0.5, 0) to a point near k = (0.12, 0, 0.33). The least direct gap lies at a point near k = (0.26, 0.17, 0.11). Here k is in the reciprocal axes of the conventional cell."], "on_the_method": {"known_error": "On compounds with a large volume per atom in our tests, it missed measured formation enthalpies by 0.06 eV per atom and volumes by 1.7% on average. Its competing phases and elements may have used any of our builds. Put on one zero, their energies agreed within 0.13 meV per atom in nine of ten, but about one magnetic run in fifty ended in another state."}}, "run_times": {"relaxation_and_ground_state": ["The learned potential PET-MAD, first guess at the structure, which DFT may not use (8 atoms): 17 s on 4 vCPUs (AMD EPYC).", "r²SCAN+rVV10 single point, 2 runs (8 atoms, spin-polarised): 9 s (40 k-points) and 10 s (36 k-points) on 4 vCPUs (Intel Xeon).", "r²SCAN+rVV10 relaxation, 4 runs (8 atoms): from 7 s (40 k-points, 5 steps) to 13 s (24 k-points, 11 steps) on 16 vCPUs (Intel Xeon), summing to 42 s.", "r²SCAN+rVV10 relaxation (8 atoms, 24 k-points, 2 steps): 6 s on 4 vCPUs (Intel Xeon).", "r²SCAN+rVV10 single point with band energies, 3 runs (8 atoms, 40 k-points): from 6 s (bands at 156 k-points) to 9 s (bands at 82 k-points) on 16 vCPUs (Intel Xeon), summing to 21 s.", "Together these used 20 vCPU-minutes."]}}